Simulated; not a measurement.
{"formula": "Fr2LiAlAs2", "space_group": "Ibam", "property": "spin–orbit splittings at the band edges", "method": {"name": "r²SCAN with spin–orbit coupling", "program": "dft", "known_error": "In our tests on 11 semiconductors with no atom heavier than tellurium, r²SCAN's split-off energies were typically 5% under the measured ones (in Carrier and Wei, arXiv:cond-mat/0403409), while its gaps are usually too narrow, and its spin splittings have had only one test against measurement (Sakano et al., arXiv:1205.3005)."}, "notes": ["The bands, and so the gap, were made self-consistent with spin–orbit coupling, with no atom moved.", "The crystal has an inversion, which with time reversal keeps every level twofold, so no band's spins are split.", "The remaining notes are on the crystal's structure and ground state.", "Nearly all the compounds of Fr from which the hull is built are copies of like elements' compounds, so a missing competing phase is likelier than usual.", "The gap in r²SCAN+rVV10 is typically 20 to 30% too narrow, by our tests."], "values": {"r²SCAN_gap_without_the_coupling_eV": 1.6, "r²SCAN_gap_with_the_coupling_eV": 1.59, "valence_top_at": "Γ", "conduction_bottom_at": "Γ", "valence_spin_splitting_meV": 0, "valence_spin_splitting_coefficient_α_eV_Å": 0, "conduction_spin_splitting_meV": 0, "conduction_spin_splitting_coefficient_α_eV_Å": 0}, "structure": {"cell": {"a": 6.463, "b": 17.416, "c": 6.371}, "sites": [["Fr", "8j", 0.2269, 0.1731, 0], ["Li", "4a", 0, 0, 0.25], ["Al", "4b", 0.5, 0, 0.25], ["As", "8j", 0.2211, 0.4235, 0]], "relaxed_in": "r²SCAN+rVV10", "starting_structure": "a guess, made by putting other elements into another crystal's structure, with its cell estimated from like compounds, by learned potentials and a fit to DFT's volumes"}, "ground_state": {"method": "r²SCAN+rVV10", "program": "dft", "energy_above_hull_meV_per_atom": 0, "magnetic_order": "none"}, "notes_on_the_results": {"notes": ["Without the coupling, neither edge is a threefold level that lies clear of the other bands, so no split-off energy is given."]}, "run_times": {"this_property": ["r²SCAN single point, 2 runs (12 atoms): 19 s (32 k-points) and 34 s (120 k-points) on 4 vCPUs (Intel Xeon).", "r²SCAN single point with band energies (12 atoms, 32 k-points, bands at 61 k-points): 13 s on 16 vCPUs (Intel Xeon).", "r²SCAN single point with band energies (12 atoms, 32 k-points, bands at 15 k-points): 32 s on 4 vCPUs (Intel Xeon).", "r²SCAN+SOC single point with band energies (12 atoms, 32 k-points, with a search for the band edges over many further k-points): 9.6 min on 16 vCPUs (Intel Xeon).", "Together these used 2.7 vCPU-hours."]}}